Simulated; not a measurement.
{"formula": "CrCo5As", "space_group": "P4/mmm", "property": "plasma frequency and Fermi velocity", "method": {"name": "r²SCAN", "program": "The DFT code and BoltzTraP2 26.3.1", "known_error": "In our tests on 28 metals, its plasma frequencies missed the measured ones by 13% in the median and were mostly too high, most of all in the magnets Fe and FeSn, at 1.7 and 2.6 times the measured."}, "notes": ["BoltzTraP2 interpolated the bands from 760 irreducible k-points. The sums over the Fermi surface are at 300 K, without spin–orbit coupling. The plasma frequency is Drude's, unscreened. All electrons are taken to have one mean free path λ, which isn't calculated. Correlations that make electrons heavier are left out.", "These are the figures of the magnetic order that is given, and can change much with that order.", "The remaining notes are on the crystal's structure and ground state.", "r²SCAN puts the magnetic metals Cr, Fe and Co too low in energy beside many of their compounds, so one that has been made can seem unstable, most of all where that element is among its competing phases.", "r²SCAN can give a metal moments that are too large, or that the real one lacks, and can choose the wrong order."], "values": {"plasma_frequency_eV": 2.06, "rms_fermi_velocity_1e5_m_per_s": 1.51, "resistivity_times_mean_free_path_1e-16_ohm_m2": 20.0, "lowest_plasma_frequency_eV": 1.27, "highest_plasma_frequency_eV": 2.36, "resistivity_times_mean_free_path_along_best_axis_1e-16_ohm_m2": 14.6, "resistivity_times_mean_free_path_along_worst_axis_1e-16_ohm_m2": 77.8}, "structure": {"cell": {"a": 3.612, "c": 6.419}, "sites": [["Cr", "1a", 0, 0, 0], ["Co", "1c", 0.5, 0.5, 0], ["Co", "4i", 0, 0.5, 0.2636], ["As", "1d", 0.5, 0.5, 0.5]], "relaxed_in": "r²SCAN", "starting_structure": "a calculated one from the Alexandria database"}, "ground_state": {"method": "r²SCAN", "program": "dft", "energy_above_hull_meV_per_atom": 278, "magnetic_order": "antiferromagnetic"}, "notes_on_the_results": {"notes": ["The plasma frequency is 2.36 eV in the ab plane and 1.27 along c, with a root mean square of 2.06. On their own k-mesh, these sums have 0.86 states per eV and atom at the Fermi level.", "The resistivity times λ is 14.6 × 10⁻¹⁶ Ω m² in the ab plane and 77.8 along c, with a harmonic mean of 20.0."]}, "run_times": {"this_property": ["r²SCAN single point with band energies, 9 runs (14 atoms, 576 k-points, spin-polarised): from 27 s (bands at 60 k-points) to 96 s (bands at 320 k-points) on 16 vCPUs (Intel Xeon), summing to 9.3 min.", "BoltzTraP2, band interpolation and Boltzmann transport, 4 runs (14 atoms): from 10 s (28 bands, 60 irreducible k-points) to 19 s (30 bands, 760 irreducible k-points) on 4 vCPUs (AMD EPYC), summing to 50 s.", "Together these used 2.5 vCPU-hours."]}}